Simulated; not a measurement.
{"formula": "C10H8F6N8O", "space_group": "Cc", "property": "electric field gradients and quadrupole couplings", "method": {"name": "r²SCAN+rVV10", "program": "dft", "known_error": "In our tests on 74 crystals, 83 quadrupole couplings of various elements lay typically 10% from the measured ones, and within 25% four times in five, though small ones can be far off."}, "notes": ["The gradients are for atoms at rest. Vzz is the tensor's principal value of largest size. A coupling is the size of eQVzz/h, for the isotope's tabulated quadrupole moment Q (Stone, IAEA, INDC(NDS)-0833, 2021). A site's number counts its element's sites in the structure's order.", "Our tests had no ²H, and no ¹⁴N in a molecule. Where water or a CH₃, NH₃ or NH₄ group turns, a measured coupling is an average, and can be far smaller.", "The remaining notes are on the crystal's structure and ground state.", "In a crystal of molecules, the gap in r²SCAN+rVV10 was typically 35 to 45% narrower than by G₀W₀ in our tests."], "caution": "Some of these results are doubtful; see the notes after them.", "values": {"sites": {"C1": {"Vzz_1e21_V_per_m2": -3.93, "asymmetry": 0.05}, "C2": {"Vzz_1e21_V_per_m2": -1.3, "asymmetry": 0.04}, "C3": {"Vzz_1e21_V_per_m2": -3.66, "asymmetry": 0.74}, "C4": {"Vzz_1e21_V_per_m2": -3.49, "asymmetry": 0.02}, "C5": {"Vzz_1e21_V_per_m2": -1.1, "asymmetry": 0.86}, "C6": {"Vzz_1e21_V_per_m2": -0.84, "asymmetry": 0.96}, "C7": {"Vzz_1e21_V_per_m2": -3.31, "asymmetry": 0.56}, "C8": {"Vzz_1e21_V_per_m2": -0.64, "asymmetry": 0.12}, "C9": {"Vzz_1e21_V_per_m2": -1.34, "asymmetry": 0.88}, "C10": {"Vzz_1e21_V_per_m2": 1.33, "asymmetry": 0.43}, "H1": {"Vzz_1e21_V_per_m2": 2.8, "asymmetry": 0.05, "isotope": "2H", "quadrupole_coupling_size_MHz": 0.194, "highest_NQR_line_MHz": 0.147}, "H2": {"Vzz_1e21_V_per_m2": 3.09, "asymmetry": 0.22, "isotope": "2H", "quadrupole_coupling_size_MHz": 0.214, "highest_NQR_line_MHz": 0.172}, "H3": {"Vzz_1e21_V_per_m2": 3.2, "asymmetry": 0.14, "isotope": "2H", "quadrupole_coupling_size_MHz": 0.221, "highest_NQR_line_MHz": 0.174}, "H4": {"Vzz_1e21_V_per_m2": 2.82, "asymmetry": 0.04, "isotope": "2H", "quadrupole_coupling_size_MHz": 0.195, "highest_NQR_line_MHz": 0.148}, "H5": {"Vzz_1e21_V_per_m2": 2.23, "asymmetry": 0.24, "isotope": "2H", "quadrupole_coupling_size_MHz": 0.154, "highest_NQR_line_MHz": 0.125}, "H6": {"Vzz_1e21_V_per_m2": 2.94, "asymmetry": 0.09, "isotope": "2H", "quadrupole_coupling_size_MHz": 0.203, "highest_NQR_line_MHz": 0.157}, "H7": {"Vzz_1e21_V_per_m2": 3.52, "asymmetry": 0.18, "isotope": "2H", "quadrupole_coupling_size_MHz": 0.243, "highest_NQR_line_MHz": 0.193}, "H8": {"Vzz_1e21_V_per_m2": 2.79, "asymmetry": 0.03, "isotope": "2H", "quadrupole_coupling_size_MHz": 0.193, "highest_NQR_line_MHz": 0.146}, "O": {"Vzz_1e21_V_per_m2": -14.2, "asymmetry": 0.38, "isotope": "17O", "quadrupole_coupling_size_MHz": 8.81, "highest_NQR_line_MHz": 2.57}, "N1": {"Vzz_1e21_V_per_m2": 5.49, "asymmetry": 0.91, "Vzz_axis": "along b", "isotope": "14N", "quadrupole_coupling_size_MHz": 2.72, "highest_NQR_line_MHz": 2.65}, "N2": {"Vzz_1e21_V_per_m2": -6.07, "asymmetry": 0.72, "Vzz_axis": "at 89° to its shortest bond (to C)", "isotope": "14N", "quadrupole_coupling_size_MHz": 3.0, "highest_NQR_line_MHz": 2.79}, "N3": {"Vzz_1e21_V_per_m2": -7.68, "asymmetry": 0.69, "Vzz_axis": "at 90° to the line to its nearest atom, an H", "isotope": "14N", "quadrupole_coupling_size_MHz": 3.8, "highest_NQR_line_MHz": 3.51}, "N4": {"Vzz_1e21_V_per_m2": -8.92, "asymmetry": 0.76, "Vzz_axis": "at 33° to its shortest bond (to C)", "isotope": "14N", "quadrupole_coupling_size_MHz": 4.41, "highest_NQR_line_MHz": 4.14}, "N5": {"Vzz_1e21_V_per_m2": 8.53, "asymmetry": 0.94, "Vzz_axis": "at 57° to its shortest bond (to C)", "isotope": "14N", "quadrupole_coupling_size_MHz": 4.22, "highest_NQR_line_MHz": 4.15}, "N6": {"Vzz_1e21_V_per_m2": -6.61, "asymmetry": 0.6, "Vzz_axis": "at 51° to its shortest bond (to C)", "isotope": "14N", "quadrupole_coupling_size_MHz": 3.27, "highest_NQR_line_MHz": 2.94}, "N7": {"Vzz_1e21_V_per_m2": -5.81, "asymmetry": 0.64, "Vzz_axis": "at 89° to the line to its nearest atom, an H", "isotope": "14N", "quadrupole_coupling_size_MHz": 2.87, "highest_NQR_line_MHz": 2.62}, "N8": {"Vzz_1e21_V_per_m2": -8.67, "asymmetry": 0.41, "Vzz_axis": "at 86° to the line to its nearest atom, an H", "isotope": "14N", "quadrupole_coupling_size_MHz": 4.29, "highest_NQR_line_MHz": 3.66}, "F1": {"Vzz_1e21_V_per_m2": 27.8, "asymmetry": 0.04}, "F2": {"Vzz_1e21_V_per_m2": 27.5, "asymmetry": 0.02}, "F3": {"Vzz_1e21_V_per_m2": 27.4, "asymmetry": 0.07}, "F4": {"Vzz_1e21_V_per_m2": 27.7, "asymmetry": 0.04}, "F5": {"Vzz_1e21_V_per_m2": 27.5, "asymmetry": 0.06}, "F6": {"Vzz_1e21_V_per_m2": 27.2, "asymmetry": 0.04}}}, "structure": {"cell": {"a": 4.948, "b": 21.439, "c": 12.326, "beta": 91.82}, "sites": [["C", "4a", 0, 0.0262, 0], ["C", "4a", 0.0885, 0.2909, 0.3117], ["C", "4a", 0.1395, 0.3959, 0.2645], ["C", "4a", 0.1086, 0.1272, 0.3396], ["C", "4a", 0.1423, 0.1947, 0.3112], ["C", "4a", 0.3484, 0.3808, 0.1988], ["C", "4a", 0.4464, 0.319, 0.1867], ["C", "4a", 0.4398, 0.4069, 0.5198], ["C", "4a", 0.4702, 0.309, 0.5208], ["C", "4a", 0.5358, 0.0394, 0.7742], ["H", "4a", 0.1604, 0.4934, 0.231], ["H", "4a", 0.1929, 0.2598, 0.9534], ["H", "4a", 0.1378, 0.3013, 0.6278], ["H", "4a", 0.3303, 0.0369, 0.7399], ["H", "4a", 0.3593, 0.1396, 0.8769], ["H", "4a", 0.4441, 0.4168, 0.1526], ["H", "4a", 0.4227, 0.2156, 0.5338], ["H", "4a", 0.5267, 0.0253, 0.8589], ["O", "4a", 0.135, 0.1998, 0.6333], ["N", "4a", 0.0865, 0.1405, 0.9776], ["N", "4a", 0.2966, 0.276, 0.2471], ["N", "4a", 0.2657, 0.3277, 0.5837], ["N", "4a", 0.2447, 0.3909, 0.5835], ["N", "4a", 0.3324, 0.2133, 0.2461], ["N", "4a", 0.4863, 0.2603, 0.8543], ["N", "4a", 0.5139, 0.1491, 0.8232], ["N", "4a", 0.5428, 0.2496, 0.5056], ["F", "4a", 0.207, 0.0902, 0.2633], ["F", "4a", 0.2414, 0.1138, 0.4341], ["F", "4a", 0.2191, 0.0064, 0.0579], ["F", "4a", 0.3476, 0.3866, 0.8522], ["F", "4a", 0.2924, 0.4896, 0.0261], ["F", "4a", 0.5509, 0.4844, 0.3949]], "relaxed_in": "r²SCAN+rVV10", "starting_structure": "a measured one from the Crystallography Open Database"}, "ground_state": {"method": "r²SCAN+rVV10", "program": "dft", "energy_above_hull_meV_per_atom": 219, "magnetic_order": "none"}, "notes_on_the_results": {"notes": ["By Löwdin's projections, N4's p orbital along the axis of Vzz holds 1.54 electrons, and the two across it 1.11 each on average; N5's p orbital along the axis of Vzz holds 0.97 electrons, and the two across it 1.40 each on average; N8's p orbital along the axis of Vzz holds 1.71 electrons, and the two across it 1.29 each on average. These counts move charge from anions to cations, so they compare only between sites with like neighbours, and to about 0.03 electron. In our tests such counts followed large changes of a gradient, but not always those of about 10%.", "Where the asymmetry is near 1, Vzz's sign and axis say little.", "The remaining notes are on the crystal's structure and ground state.", "The crystal's relaxation moved far from the starting structure.", "Its volume ends 6% smaller than in the measured structure from which it began. The calculation leaves out thermal and zero-point expansion."]}, "run_times": {"this_property": ["r²SCAN+rVV10 single point with electric field gradients (66 atoms, 81 k-points): 29 s on 16 vCPUs (AMD EPYC).", "r²SCAN+rVV10 single point (66 atoms, 81 k-points): 1.8 min on 16 vCPUs (Intel Xeon).", "Together these used 37 vCPU-minutes."]}}